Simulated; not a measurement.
{"material": "amorphous Al₀.₆Ga₀.₄O₁.₅ on 4H-SiC", "family": "amorphous insulators on GaN and silicon carbide", "design": {"channel": "4H-SiC", "host": "Al", "guest": "Ga", "share": 0.4, "nitrogen": 0}, "what": "one periodic stack of amorphous Al₀.₆Ga₀.₄O₁.₅ and 4H-SiC(0001), with two interfaces", "formula": "Al28Ga18C120H24O81Si120", "method": "Quenched from the melt with the learned potential PET-MAD, and partly relaxed in r²SCAN with the channel's inner planes held. The barriers use this stack's line-up, HSE06 edges for the channel, and dielectric-dependent PBE0 edges for the vibrating glass. The channel is two mirrored halves, whose backs are capped with hydrogen and face each other across a gap.", "check_against_measurements": {"summary": "Barriers for holes were compared with 18 photoemission values from three groups, mostly of simple oxides on GaN. A change of insulator within one group's values was 0.63 eV off, against 1.03 eV for predicting no change, but among the metal oxides alone it was hardly better than predicting no change. Barriers for electrons failed the same check (1.6 eV off, no better than no change), and oxynitrides, the interface's own dipole and the other properties are unchecked.", "properties": {"barrier for holes": {"bar": "missed, with an error in a change of 0.63 eV, where 0.5 was allowed and predicting no change gives 1.03", "least_change_taken_as_resolved": "0.65 eV"}}, "failed": {"barrier for electrons": "an error in a change of 1.63 eV, against a bar of 0.50 and 1.60 for predicting no change"}}, "known_limit": "Against 12 measured cases on GaN and SiC, ten of this method's conduction edges were within about 0.8 eV, as often high as low. MgO's was about 3 eV too low, and that of an oxide of Al and Ti 1.5 eV too high. So a change in the barrier for electrons between insulators was no better than predicting none.", "caveats": ["By our own rule, a cell is partly crystallised if its cations' strongest Bragg peak is over half a perfect crystal's. Glassy ones have 0.15 to 0.4 of it, and some lie between.", "The hybrid's gaps of these glasses can miss those of real films by about 2 eV either way. Silica's is 9.9 eV against a measured 8.9 (Afanas'ev and Stesmans, 2000), and MgO's barriers on GaN are 2.3 eV for holes and 0.1 for electrons, against a measured 1.2 and 2.8 (Supardan and colleagues, 2019)."], "against_photoemission": "This very pair wasn't compared. In the check's Al₂O₃ on 4H-SiC, the insulator's conduction edge over the channel's valence edge is 0.82 eV below one group's measured value, and the barrier for holes is 0.71 eV above one group's measured value. This design may miss by another amount.", "quench_ps": 13.8, "partly_crystallised": false, "strongest_bragg_peak_of_the_cations": 0.307, "barriers_ev": {"electrons": -0.853, "holes": 3.802}, "r2scan_gap_at_one_k_point_ev": 1.389, "largest_force_left_ev_angstrom": 0.07, "structure_from_learned_potential": {"lattice_angstrom": [[9.228, 5.328, 0.0], [-9.228, 5.328, 0.0], [0.0, 0.0, 44.726]], "sites_fractional": [["Si", 0.0065, 0.5072, 0.612], ["Si", 0.1711, 0.84, 0.6125], ["Si", 0.0008, 0.0088, 0.6135], ["Si", 0.1691, 0.3367, 0.6144], ["Si", 0.3382, 0.675, 0.614], ["Si", 0.3374, 0.1688, 0.614], ["Si", 0.5038, 0.5027, 0.6127], ["Si", 0.6687, 0.8362, 0.613], ["Si", 0.5083, 0.0096, 0.6147], ["Si", 0.6721, 0.3381, 0.6101], ["Si", 0.8367, 0.6757, 0.6105], ["Si", 0.8375, 0.1734, 0.6131], ["C", 0.1718, 0.673, 0.5985], ["C", 0.3397, 0.005, 0.5992], ["C", 0.1703, 0.1708, 0.5998], ["C", 0.3361, 0.5042, 0.6005], ["C", 0.504, 0.8402, 0.5997], ["C", 0.5025, 0.3361, 0.5986], ["C", 0.6673, 0.6693, 0.5978], ["C", 0.8347, 0.0056, 0.5988], ["C", 0.6723, 0.1718, 0.5983], ["C", 0.8381, 0.5078, 0.5982], ["C", 0.0035, 0.842, 0.5989], ["C", 0.0039, 0.3373, 0.599], ["Si", 0.168, 0.6679, 0.5566], ["Si", 0.3348, 0.0008, 0.557], ["Si", 0.1671, 0.1671, 0.5571], ["Si", 0.3335, 0.5006, 0.5572], ["Si", 0.5004, 0.8348, 0.5572], ["Si", 0.4998, 0.3335, 0.5564], ["Si", 0.6662, 0.6668, 0.5561], ["Si", 0.8334, 0.0012, 0.5567], ["Si", 0.6674, 0.1667, 0.5563], ["Si", 0.8342, 0.5014, 0.556], ["Si", 0.0007, 0.8353, 0.5565], ["Si", 0.0007, 0.3335, 0.5567], ["C", 0.1667, 0.5, 0.5425], ["C", 0.3333, 0.8333, 0.5425], ["C", 0.1667, 1.0, 0.5425], ["C", 0.3333, 0.3333, 0.5425], ["C", 0.5, 0.6667, 0.5425], ["C", 0.5, 0.1667, 0.5425], ["C", 0.6667, 0.5, 0.5425], ["C", 0.8333, 0.8333, 0.5425], ["C", 0.6667, 1.0, 0.5425], ["C", 0.8333, 0.3333, 0.5425], ["C", 0.0, 0.6667, 0.5425], ["C", 0.0, 0.1667, 0.5425], ["Si", 0.1667, 0.5, 0.5001], ["Si", 0.3333, 0.8333, 0.5001], ["Si", 0.1667, 1.0, 0.5001], ["Si", 0.3333, 0.3333, 0.5001], ["Si", 0.5, 0.6667, 0.5001], ["Si", 0.5, 0.1667, 0.5001], ["Si", 0.6667, 0.5, 0.5001], ["Si", 0.8333, 0.8333, 0.5001], ["Si", 0.6667, 1.0, 0.5001], ["Si", 0.8333, 0.3333, 0.5001], ["Si", 0.0, 0.6667, 0.5001], ["Si", 0.0, 0.1667, 0.5001], ["C", 0.1667, 0.6667, 0.486], ["C", 0.3333, 0.0, 0.486], ["C", 0.1667, 0.1667, 0.486], ["C", 0.3333, 0.5, 0.486], ["C", 0.5, 0.8333, 0.486], ["C", 0.5, 0.3333, 0.486], ["C", 0.6667, 0.6667, 0.486], ["C", 0.8333, 0.0, 0.486], ["C", 0.6667, 0.1667, 0.486], ["C", 0.8333, 0.5, 0.486], ["C", 0.0, 0.8333, 0.486], ["C", 0.0, 0.3333, 0.486], ["Si", 0.1667, 0.6667, 0.4438], ["Si", 0.3333, 0.0, 0.4438], ["Si", 0.1667, 0.1667, 0.4438], ["Si", 0.3333, 0.5, 0.4438], ["Si", 0.5, 0.8333, 0.4438], ["Si", 0.5, 0.3333, 0.4438], ["Si", 0.6667, 0.6667, 0.4438], ["Si", 0.8333, 0.0, 0.4438], ["Si", 0.6667, 0.1667, 0.4438], ["Si", 0.8333, 0.5, 0.4438], ["Si", 0.0, 0.8333, 0.4438], ["Si", 0.0, 0.3333, 0.4438], ["C", 1.0, 0.5, 0.4299], ["C", 0.1667, 0.8333, 0.4299], ["C", 0.0, 0.0, 0.4299], ["C", 0.1667, 0.3333, 0.4299], ["C", 0.3333, 0.6667, 0.4299], ["C", 0.3333, 0.1667, 0.4299], ["C", 0.5, 0.5, 0.4299], ["C", 0.6667, 0.8333, 0.4299], ["C", 0.5, 1.0, 0.4299], ["C", 0.6667, 0.3333, 0.4299], ["C", 0.8333, 0.6667, 0.4299], ["C", 0.8333, 0.1667, 0.4299], ["Si", 1.0, 0.5, 0.3875], ["Si", 0.1667, 0.8333, 0.3875], ["Si", 0.0, 0.0, 0.3875], ["Si", 0.1667, 0.3333, 0.3875], ["Si", 0.3333, 0.6667, 0.3875], ["Si", 0.3333, 0.1667, 0.3875], ["Si", 0.5, 0.5, 0.3875], ["Si", 0.6667, 0.8333, 0.3875], ["Si", 0.5, 1.0, 0.3875], ["Si", 0.6667, 0.3333, 0.3875], ["Si", 0.8333, 0.6667, 0.3875], ["Si", 0.8333, 0.1667, 0.3875], ["C", 0.1667, 0.6667, 0.3734], ["C", 0.3333, 0.0, 0.3734], ["C", 0.1667, 0.1667, 0.3734], ["C", 0.3333, 0.5, 0.3734], ["C", 0.5, 0.8333, 0.3734], ["C", 0.5, 0.3333, 0.3734], ["C", 0.6667, 0.6667, 0.3734], ["C", 0.8333, 0.0, 0.3734], ["C", 0.6667, 0.1667, 0.3734], ["C", 0.8333, 0.5, 0.3734], ["C", 0.0, 0.8333, 0.3734], ["C", 0.0, 0.3333, 0.3734], ["H", 0.1667, 0.6667, 0.3495], ["H", 0.3333, 0.0, 0.3495], ["H", 0.1667, 0.1667, 0.3495], ["H", 0.3333, 0.5, 0.3495], ["H", 0.5, 0.8333, 0.3495], ["H", 0.5, 0.3333, 0.3495], ["H", 0.6667, 0.6667, 0.3495], ["H", 0.8333, 0.0, 0.3495], ["H", 0.6667, 0.1667, 0.3495], ["H", 0.8333, 0.5, 0.3495], ["H", 0.0, 0.8333, 0.3495], ["H", 0.0, 0.3333, 0.3495], ["Si", 0.9954, 0.4989, 0.0006], ["Si", 0.1583, 0.8376, 0.996], ["Si", 0.9915, 0.9978, 0.0014], ["Si", 0.1614, 0.3301, 0.0002], ["Si", 0.3283, 0.6656, 0.999], ["Si", 0.3325, 0.1682, 0.9985], ["Si", 0.4967, 0.4979, 0.0001], ["Si", 0.6619, 0.8295, 0.001], ["Si", 0.4931, 0.996, 0.9982], ["Si", 0.6669, 0.3338, 0.9994], ["Si", 0.8313, 0.6653, 0.9991], ["Si", 0.8263, 0.1615, 0.0006], ["C", 0.1627, 0.6699, 0.0125], ["C", 0.3278, 0.9984, 0.0123], ["C", 0.1631, 0.1654, 0.0135], ["C", 0.3279, 0.4978, 0.0136], ["C", 0.4944, 0.8308, 0.0136], ["C", 0.4987, 0.3321, 0.0138], ["C", 0.6647, 0.6637, 0.0142], ["C", 0.8277, 0.998, 0.0154], ["C", 0.6608, 0.1634, 0.0133], ["C", 0.8313, 0.5003, 0.0145], ["C", 0.995, 0.8328, 0.0136], ["C", 0.9957, 0.3309, 0.014], ["Si", 0.1662, 0.6683, 0.0554], ["Si", 0.3321, 0.9993, 0.0552], ["Si", 0.1665, 0.1668, 0.0561], ["Si", 0.3322, 0.4997, 0.056], ["Si", 0.4986, 0.8329, 0.0559], ["Si", 0.5, 0.3329, 0.0559], ["Si", 0.6667, 0.6659, 0.0561], ["Si", 0.8323, 0.9996, 0.0568], ["Si", 0.6652, 0.1659, 0.0558], ["Si", 0.8329, 0.5003, 0.0563], ["Si", 0.9994, 0.8328, 0.0559], ["Si", 0.9995, 0.333, 0.0563], ["C", 0.1667, 0.5, 0.0702], ["C", 0.3333, 0.8333, 0.0702], ["C", 0.1667, 1.0, 0.0702], ["C", 0.3333, 0.3333, 0.0702], ["C", 0.5, 0.6667, 0.0702], ["C", 0.5, 0.1667, 0.0702], ["C", 0.6667, 0.5, 0.0702], ["C", 0.8333, 0.8333, 0.0702], ["C", 0.6667, 1.0, 0.0702], ["C", 0.8333, 0.3333, 0.0702], ["C", 0.0, 0.6667, 0.0702], ["C", 0.0, 0.1667, 0.0702], ["Si", 0.1667, 0.5, 0.1126], ["Si", 0.3333, 0.8333, 0.1126], ["Si", 0.1667, 1.0, 0.1126], ["Si", 0.3333, 0.3333, 0.1126], ["Si", 0.5, 0.6667, 0.1126], ["Si", 0.5, 0.1667, 0.1126], ["Si", 0.6667, 0.5, 0.1126], ["Si", 0.8333, 0.8333, 0.1126], ["Si", 0.6667, 1.0, 0.1126], ["Si", 0.8333, 0.3333, 0.1126], ["Si", 0.0, 0.6667, 0.1126], ["Si", 0.0, 0.1667, 0.1126], ["C", 0.1667, 0.6667, 0.1267], ["C", 0.3333, 0.0, 0.1267], ["C", 0.1667, 0.1667, 0.1267], ["C", 0.3333, 0.5, 0.1267], ["C", 0.5, 0.8333, 0.1267], ["C", 0.5, 0.3333, 0.1267], ["C", 0.6667, 0.6667, 0.1267], ["C", 0.8333, 0.0, 0.1267], ["C", 0.6667, 0.1667, 0.1267], ["C", 0.8333, 0.5, 0.1267], ["C", 0.0, 0.8333, 0.1267], ["C", 0.0, 0.3333, 0.1267], ["Si", 0.1667, 0.6667, 0.1689], ["Si", 0.3333, 0.0, 0.1689], ["Si", 0.1667, 0.1667, 0.1689], ["Si", 0.3333, 0.5, 0.1689], ["Si", 0.5, 0.8333, 0.1689], ["Si", 0.5, 0.3333, 0.1689], ["Si", 0.6667, 0.6667, 0.1689], ["Si", 0.8333, 0.0, 0.1689], ["Si", 0.6667, 0.1667, 0.1689], ["Si", 0.8333, 0.5, 0.1689], ["Si", 0.0, 0.8333, 0.1689], ["Si", 0.0, 0.3333, 0.1689], ["C", 1.0, 0.5, 0.1828], ["C", 0.1667, 0.8333, 0.1828], ["C", 0.0, 0.0, 0.1828], ["C", 0.1667, 0.3333, 0.1828], ["C", 0.3333, 0.6667, 0.1828], ["C", 0.3333, 0.1667, 0.1828], ["C", 0.5, 0.5, 0.1828], ["C", 0.6667, 0.8333, 0.1828], ["C", 0.5, 1.0, 0.1828], ["C", 0.6667, 0.3333, 0.1828], ["C", 0.8333, 0.6667, 0.1828], ["C", 0.8333, 0.1667, 0.1828], ["Si", 1.0, 0.5, 0.2252], ["Si", 0.1667, 0.8333, 0.2252], ["Si", 0.0, 0.0, 0.2252], ["Si", 0.1667, 0.3333, 0.2252], ["Si", 0.3333, 0.6667, 0.2252], ["Si", 0.3333, 0.1667, 0.2252], ["Si", 0.5, 0.5, 0.2252], ["Si", 0.6667, 0.8333, 0.2252], ["Si", 0.5, 1.0, 0.2252], ["Si", 0.6667, 0.3333, 0.2252], ["Si", 0.8333, 0.6667, 0.2252], ["Si", 0.8333, 0.1667, 0.2252], ["C", 0.1667, 0.6667, 0.2393], ["C", 0.3333, 0.0, 0.2393], ["C", 0.1667, 0.1667, 0.2393], ["C", 0.3333, 0.5, 0.2393], ["C", 0.5, 0.8333, 0.2393], ["C", 0.5, 0.3333, 0.2393], ["C", 0.6667, 0.6667, 0.2393], ["C", 0.8333, 0.0, 0.2393], ["C", 0.6667, 0.1667, 0.2393], ["C", 0.8333, 0.5, 0.2393], ["C", 0.0, 0.8333, 0.2393], ["C", 0.0, 0.3333, 0.2393], ["H", 0.1667, 0.6667, 0.2632], ["H", 0.3333, 0.0, 0.2632], ["H", 0.1667, 0.1667, 0.2632], ["H", 0.3333, 0.5, 0.2632], ["H", 0.5, 0.8333, 0.2632], ["H", 0.5, 0.3333, 0.2632], ["H", 0.6667, 0.6667, 0.2632], ["H", 0.8333, 0.0, 0.2632], ["H", 0.6667, 0.1667, 0.2632], ["H", 0.8333, 0.5, 0.2632], ["H", 0.0, 0.8333, 0.2632], ["H", 0.0, 0.3333, 0.2632], ["Al", 0.4272, 0.2762, 0.8372], ["O", 0.1011, 0.9404, 0.8195], ["O", 0.7589, 0.1615, 0.708], ["Al", 0.3067, 0.1558, 0.9248], ["O", 0.2893, 0.0021, 0.7069], ["O", 0.5519, 0.6392, 0.7622], ["O", 0.5765, 0.2702, 0.8579], ["O", 0.5355, 0.0398, 0.6509], ["O", 0.028, 0.8043, 0.8997], ["Ga", 0.7259, 0.5122, 0.6675], ["O", 0.9264, 0.5287, 0.9106], ["O", 0.6698, 0.4692, 0.9142], ["Ga", 0.2183, 0.75, 0.7861], ["Al", 0.7098, 0.9102, 0.8435], ["Ga", 0.2122, 0.2456, 0.7328], ["Al", 0.8505, 0.5003, 0.7847], ["O", 0.512, 0.6499, 0.9131], ["O", 0.8328, 0.6872, 0.6482], ["O", 0.721, 0.0766, 0.8261], ["Al", 0.8107, 0.5027, 0.9415], ["Al", 0.5619, 0.2148, 0.7803], ["Ga", 0.8216, 0.095, 0.7901], ["Ga", 0.4521, 0.4857, 0.6876], ["O", 0.6718, 0.7017, 0.8634], ["O", 0.407, 0.3183, 0.9036], ["O", 0.4919, 0.9942, 0.9619], ["Ga", 0.6784, 0.3999, 0.7226], ["O", 0.243, 0.2066, 0.8439], ["O", 0.1746, 0.8485, 0.6482], ["O", 0.8453, 0.6635, 0.9619], ["O", 0.1053, 0.6518, 0.8582], ["O", 0.9002, 0.8642, 0.7575], ["O", 0.0108, 0.512, 0.6476], ["Al", 0.0945, 0.6766, 0.8982], ["O", 0.2361, 0.9168, 0.7667], ["O", 0.838, 0.1845, 0.6515], ["O", 0.1623, 0.3293, 0.6511], ["Ga", 0.5133, 0.4836, 0.9263], ["O", 0.7129, 0.8051, 0.8116], ["Al", 0.8335, 0.8493, 0.6685], ["O", 0.2757, 0.8279, 0.8238], ["O", 0.3112, 0.5923, 0.8553], ["O", 0.9792, 0.0125, 0.6506], ["O", 0.3156, 0.6551, 0.9622], ["O", 0.9211, 0.3533, 0.8582], ["O", 0.7054, 0.9506, 0.7622], ["O", 0.8336, 0.4173, 0.7488], ["Al", 0.5759, 0.2833, 0.8992], ["O", 0.0229, 0.6371, 0.7979], ["Ga", 0.3713, 0.5995, 0.7471], ["Al", 0.353, 0.7284, 0.6869], ["Al", 0.3883, 0.1675, 0.6866], ["O", 0.9341, 0.2062, 0.9139], ["O", 0.3482, 0.2978, 0.7035], ["O", 0.7745, 0.9002, 0.7034], ["O", 0.8274, 0.8409, 0.916], ["O", 0.886, 0.7002, 0.8462], ["Ga", 0.4865, 0.6585, 0.8731], ["O", 0.5513, 0.3487, 0.7572], ["O", 0.8294, 0.1495, 0.9642], ["O", 0.9925, 0.4927, 0.9637], ["Ga", 0.7336, 0.2518, 0.8413], ["Ga", 0.4349, 0.9376, 0.9234], ["O", 0.1195, 0.0775, 0.9197], ["O", 0.1712, 0.6915, 0.6974], ["Al", 0.0276, 0.1559, 0.9402], ["O", 0.5711, 0.2372, 0.697], ["O", 0.6621, 0.8251, 0.9656], ["Al", 0.8711, 0.7994, 0.8798], ["Ga", 0.0082, 0.2113, 0.675], ["Al", 0.3306, 0.7743, 0.8572], ["Al", 0.2286, 0.0456, 0.7907], ["O", 0.3336, 0.1804, 0.9628], ["O", 0.8449, 0.4836, 0.6945], ["O", 0.8954, 0.9631, 0.8586], ["O", 0.4886, 0.4983, 0.9646], ["O", 0.9441, 0.241, 0.7633], ["O", 0.4131, 0.1674, 0.8044], ["Ga", 0.3803, 0.9453, 0.738], ["Al", 0.9322, 0.3676, 0.899], ["O", 0.1303, 0.4968, 0.9055], ["O", 0.6801, 0.8276, 0.6488], ["O", 0.9963, 0.1435, 0.81], ["O", 0.474, 0.8837, 0.7092], ["O", 0.3431, 0.1695, 0.65], ["Ga", 0.1373, 0.8462, 0.6867], ["Al", 0.9361, 0.9387, 0.7229], ["O", 0.5462, 0.0831, 0.7565], ["O", 0.3475, 0.6849, 0.6501], ["O", 0.7287, 0.2524, 0.9057], ["O", 0.5223, 0.4974, 0.6496], ["Al", 0.6776, 0.1873, 0.6713], ["O", 0.5258, 0.4659, 0.8229], ["Al", 0.1139, 0.2962, 0.7855], ["O", 0.5284, 0.8442, 0.858], ["Al", 0.7294, 0.7991, 0.7723], ["O", 0.1386, 0.8523, 0.9595], ["O", 0.0439, 0.1281, 0.7114], ["O", 0.3849, 0.5961, 0.7052], ["Al", 0.6593, 0.8151, 0.9283], ["O", 0.729, 0.3237, 0.8025], ["O", 0.7535, 0.5956, 0.7905], ["Al", 0.0613, 0.07, 0.8378], ["Ga", 0.1585, 0.5021, 0.9455], ["Ga", 0.5523, 0.4867, 0.7815], ["O", 0.6908, 0.349, 0.9635], ["O", 0.9791, 0.9985, 0.9646], ["Al", 0.0622, 0.7577, 0.8312], ["O", 0.0273, 0.3736, 0.7026], ["O", 0.4298, 0.101, 0.9104], ["O", 0.1868, 0.1654, 0.7707], ["O", 0.6228, 0.9544, 0.9159], ["Al", 0.894, 0.3016, 0.7313], ["Al", 0.0071, 0.8804, 0.9361], ["Al", 0.7505, 0.1301, 0.929], ["O", 0.1445, 0.3236, 0.9616], ["Al", 0.7163, 0.6471, 0.8284], ["O", 0.326, 0.7364, 0.757], ["Al", 0.0216, 0.5207, 0.6853], ["Ga", 0.1134, 0.4814, 0.844], ["O", 0.1403, 0.4469, 0.8062], ["Ga", 0.6661, 0.9719, 0.7217], ["O", 0.9674, 0.8377, 0.6956], ["O", 0.6859, 0.3408, 0.6471], ["O", 0.2982, 0.802, 0.897], ["O", 0.2455, 0.4087, 0.7551], ["O", 0.6352, 0.5308, 0.7023]]}, "structure_after_r2scan": {"lattice_angstrom": [[9.228, 5.328, 0.0], [-9.228, 5.328, 0.0], [0.0, 0.0, 44.726]], "sites_fractional": [["Si", 0.0062, 0.5047, 0.6122], ["Si", 0.171, 0.8373, 0.6126], ["Si", 0.0006, 0.0061, 0.6134], ["Si", 0.1693, 0.3346, 0.6144], ["Si", 0.338, 0.672, 0.614], ["Si", 0.3373, 0.1665, 0.6139], ["Si", 0.5038, 0.5005, 0.6126], ["Si", 0.6689, 0.8341, 0.613], ["Si", 0.5072, 0.0061, 0.6145], ["Si", 0.6716, 0.3353, 0.6104], ["Si", 0.8359, 0.6724, 0.6106], ["Si", 0.8373, 0.171, 0.6128], ["C", 0.1715, 0.6706, 0.5987], ["C", 0.3388, 0.0026, 0.5992], ["C", 0.1702, 0.1687, 0.6], ["C", 0.3361, 0.502, 0.6005], ["C", 0.5038, 0.8376, 0.5998], ["C", 0.5025, 0.3339, 0.5988], ["C", 0.6673, 0.6674, 0.5979], ["C", 0.8348, 0.0036, 0.5988], ["C", 0.6716, 0.1695, 0.5984], ["C", 0.8376, 0.505, 0.5984], ["C", 0.0031, 0.8393, 0.5992], ["C", 0.004, 0.3357, 0.5991], ["Si", 0.168, 0.6675, 0.5566], ["Si", 0.3347, 0.0003, 0.5569], ["Si", 0.167, 0.1667, 0.5571], ["Si", 0.3335, 0.5001, 0.5572], ["Si", 0.5004, 0.8343, 0.5571], ["Si", 0.4999, 0.333, 0.5564], ["Si", 0.6662, 0.6665, 0.5561], ["Si", 0.8334, 0.0008, 0.5566], ["Si", 0.6673, 0.1664, 0.5562], ["Si", 0.8341, 0.501, 0.5561], ["Si", 0.0006, 0.8349, 0.5565], ["Si", 0.0008, 0.3333, 0.5567], ["C", 0.1667, 0.5, 0.5425], ["C", 0.3333, 0.8333, 0.5425], ["C", 0.1667, 1.0, 0.5425], ["C", 0.3333, 0.3333, 0.5425], ["C", 0.5, 0.6667, 0.5425], ["C", 0.5, 0.1667, 0.5425], ["C", 0.6667, 0.5, 0.5425], ["C", 0.8333, 0.8333, 0.5425], ["C", 0.6667, 1.0, 0.5425], ["C", 0.8333, 0.3333, 0.5425], ["C", 0.0, 0.6667, 0.5425], ["C", 0.0, 0.1667, 0.5425], ["Si", 0.1667, 0.5, 0.5001], ["Si", 0.3333, 0.8333, 0.5001], ["Si", 0.1667, 1.0, 0.5001], ["Si", 0.3333, 0.3333, 0.5001], ["Si", 0.5, 0.6667, 0.5001], ["Si", 0.5, 0.1667, 0.5001], ["Si", 0.6667, 0.5, 0.5001], ["Si", 0.8333, 0.8333, 0.5001], ["Si", 0.6667, 1.0, 0.5001], ["Si", 0.8333, 0.3333, 0.5001], ["Si", 0.0, 0.6667, 0.5001], ["Si", 0.0, 0.1667, 0.5001], ["C", 0.1667, 0.6667, 0.486], ["C", 0.3333, 0.0, 0.486], ["C", 0.1667, 0.1667, 0.486], ["C", 0.3333, 0.5, 0.486], ["C", 0.5, 0.8333, 0.486], ["C", 0.5, 0.3333, 0.486], ["C", 0.6667, 0.6667, 0.486], ["C", 0.8333, 0.0, 0.486], ["C", 0.6667, 0.1667, 0.486], ["C", 0.8333, 0.5, 0.486], ["C", 0.0, 0.8333, 0.486], ["C", 0.0, 0.3333, 0.486], ["Si", 0.1667, 0.6667, 0.4438], ["Si", 0.3333, 0.0, 0.4438], ["Si", 0.1667, 0.1667, 0.4438], ["Si", 0.3333, 0.5, 0.4438], ["Si", 0.5, 0.8333, 0.4438], ["Si", 0.5, 0.3333, 0.4438], ["Si", 0.6667, 0.6667, 0.4438], ["Si", 0.8333, 0.0, 0.4438], ["Si", 0.6667, 0.1667, 0.4438], ["Si", 0.8333, 0.5, 0.4438], ["Si", 0.0, 0.8333, 0.4438], ["Si", 0.0, 0.3333, 0.4438], ["C", 1.0, 0.5, 0.4299], ["C", 0.1667, 0.8333, 0.4299], ["C", 0.0, 0.0, 0.4299], ["C", 0.1667, 0.3333, 0.4299], ["C", 0.3333, 0.6667, 0.4299], ["C", 0.3333, 0.1667, 0.4299], ["C", 0.5, 0.5, 0.4299], ["C", 0.6667, 0.8333, 0.4299], ["C", 0.5, 1.0, 0.4299], ["C", 0.6667, 0.3333, 0.4299], ["C", 0.8333, 0.6667, 0.4299], ["C", 0.8333, 0.1667, 0.4299], ["Si", 1.0, 0.5, 0.3875], ["Si", 0.1667, 0.8333, 0.3875], ["Si", 0.0, 0.0, 0.3875], ["Si", 0.1667, 0.3333, 0.3875], ["Si", 0.3333, 0.6667, 0.3875], ["Si", 0.3333, 0.1667, 0.3875], ["Si", 0.5, 0.5, 0.3875], ["Si", 0.6667, 0.8333, 0.3875], ["Si", 0.5, 1.0, 0.3875], ["Si", 0.6667, 0.3333, 0.3875], ["Si", 0.8333, 0.6667, 0.3875], ["Si", 0.8333, 0.1667, 0.3875], ["C", 0.1667, 0.6667, 0.3734], ["C", 0.3333, 0.0, 0.3734], ["C", 0.1667, 0.1667, 0.3734], ["C", 0.3333, 0.5, 0.3734], ["C", 0.5, 0.8333, 0.3734], ["C", 0.5, 0.3333, 0.3734], ["C", 0.6667, 0.6667, 0.3734], ["C", 0.8333, 0.0, 0.3734], ["C", 0.6667, 0.1667, 0.3734], ["C", 0.8333, 0.5, 0.3734], ["C", 0.0, 0.8333, 0.3734], ["C", 0.0, 0.3333, 0.3734], ["H", 0.1667, 0.6667, 0.3495], ["H", 0.3333, 0.0, 0.3495], ["H", 0.1667, 0.1667, 0.3495], ["H", 0.3333, 0.5, 0.3495], ["H", 0.5, 0.8333, 0.3495], ["H", 0.5, 0.3333, 0.3495], ["H", 0.6667, 0.6667, 0.3495], ["H", 0.8333, 0.0, 0.3495], ["H", 0.6667, 0.1667, 0.3495], ["H", 0.8333, 0.5, 0.3495], ["H", 0.0, 0.8333, 0.3495], ["H", 0.0, 0.3333, 0.3495], ["Si", 0.9957, 0.4969, 0.0009], ["Si", 0.1599, 0.8352, 0.9966], ["Si", 0.9913, 0.995, 0.0016], ["Si", 0.161, 0.3267, 0.0004], ["Si", 0.3282, 0.6634, 0.999], ["Si", 0.3328, 0.1658, 0.9987], ["Si", 0.4968, 0.4957, 0.0003], ["Si", 0.6622, 0.8275, 0.0011], ["Si", 0.4948, 0.9947, 0.9986], ["Si", 0.6666, 0.3315, 0.9999], ["Si", 0.8322, 0.6637, 0.9992], ["Si", 0.826, 0.1596, 0.001], ["C", 0.1631, 0.6677, 0.0126], ["C", 0.329, 0.9969, 0.0123], ["C", 0.1631, 0.1626, 0.0134], ["C", 0.3279, 0.4958, 0.0133], ["C", 0.4948, 0.8288, 0.0135], ["C", 0.4984, 0.3302, 0.0138], ["C", 0.665, 0.6619, 0.014], ["C", 0.8278, 0.996, 0.0153], ["C", 0.661, 0.1621, 0.0136], ["C", 0.8316, 0.4987, 0.0144], ["C", 0.9956, 0.8308, 0.0136], ["C", 0.9959, 0.3292, 0.0139], ["Si", 0.1663, 0.6679, 0.0555], ["Si", 0.3323, 0.9991, 0.0553], ["Si", 0.1664, 0.1663, 0.0561], ["Si", 0.3321, 0.4992, 0.056], ["Si", 0.4985, 0.8324, 0.0559], ["Si", 0.4999, 0.3325, 0.0559], ["Si", 0.6669, 0.6656, 0.0561], ["Si", 0.8322, 0.9992, 0.0568], ["Si", 0.6651, 0.1655, 0.056], ["Si", 0.833, 0.5002, 0.0563], ["Si", 0.9993, 0.8325, 0.056], ["Si", 0.9994, 0.3326, 0.0563], ["C", 0.1667, 0.5, 0.0702], ["C", 0.3333, 0.8333, 0.0702], ["C", 0.1667, 1.0, 0.0702], ["C", 0.3333, 0.3333, 0.0702], ["C", 0.5, 0.6667, 0.0702], ["C", 0.5, 0.1667, 0.0702], ["C", 0.6667, 0.5, 0.0702], ["C", 0.8333, 0.8333, 0.0702], ["C", 0.6667, 1.0, 0.0702], ["C", 0.8333, 0.3333, 0.0702], ["C", 0.0, 0.6667, 0.0702], ["C", 0.0, 0.1667, 0.0702], ["Si", 0.1667, 0.5, 0.1126], ["Si", 0.3333, 0.8333, 0.1126], ["Si", 0.1667, 1.0, 0.1126], ["Si", 0.3333, 0.3333, 0.1126], ["Si", 0.5, 0.6667, 0.1126], ["Si", 0.5, 0.1667, 0.1126], ["Si", 0.6667, 0.5, 0.1126], ["Si", 0.8333, 0.8333, 0.1126], ["Si", 0.6667, 1.0, 0.1126], ["Si", 0.8333, 0.3333, 0.1126], ["Si", 0.0, 0.6667, 0.1126], ["Si", 0.0, 0.1667, 0.1126], ["C", 0.1667, 0.6667, 0.1267], ["C", 0.3333, 0.0, 0.1267], ["C", 0.1667, 0.1667, 0.1267], ["C", 0.3333, 0.5, 0.1267], ["C", 0.5, 0.8333, 0.1267], ["C", 0.5, 0.3333, 0.1267], ["C", 0.6667, 0.6667, 0.1267], ["C", 0.8333, 0.0, 0.1267], ["C", 0.6667, 0.1667, 0.1267], ["C", 0.8333, 0.5, 0.1267], ["C", 0.0, 0.8333, 0.1267], ["C", 0.0, 0.3333, 0.1267], ["Si", 0.1667, 0.6667, 0.1689], ["Si", 0.3333, 0.0, 0.1689], ["Si", 0.1667, 0.1667, 0.1689], ["Si", 0.3333, 0.5, 0.1689], ["Si", 0.5, 0.8333, 0.1689], ["Si", 0.5, 0.3333, 0.1689], ["Si", 0.6667, 0.6667, 0.1689], ["Si", 0.8333, 0.0, 0.1689], ["Si", 0.6667, 0.1667, 0.1689], ["Si", 0.8333, 0.5, 0.1689], ["Si", 0.0, 0.8333, 0.1689], ["Si", 0.0, 0.3333, 0.1689], ["C", 1.0, 0.5, 0.1828], ["C", 0.1667, 0.8333, 0.1828], ["C", 0.0, 0.0, 0.1828], ["C", 0.1667, 0.3333, 0.1828], ["C", 0.3333, 0.6667, 0.1828], ["C", 0.3333, 0.1667, 0.1828], ["C", 0.5, 0.5, 0.1828], ["C", 0.6667, 0.8333, 0.1828], ["C", 0.5, 1.0, 0.1828], ["C", 0.6667, 0.3333, 0.1828], ["C", 0.8333, 0.6667, 0.1828], ["C", 0.8333, 0.1667, 0.1828], ["Si", 1.0, 0.5, 0.2252], ["Si", 0.1667, 0.8333, 0.2252], ["Si", 0.0, 0.0, 0.2252], ["Si", 0.1667, 0.3333, 0.2252], ["Si", 0.3333, 0.6667, 0.2252], ["Si", 0.3333, 0.1667, 0.2252], ["Si", 0.5, 0.5, 0.2252], ["Si", 0.6667, 0.8333, 0.2252], ["Si", 0.5, 1.0, 0.2252], ["Si", 0.6667, 0.3333, 0.2252], ["Si", 0.8333, 0.6667, 0.2252], ["Si", 0.8333, 0.1667, 0.2252], ["C", 0.1667, 0.6667, 0.2393], ["C", 0.3333, 0.0, 0.2393], ["C", 0.1667, 0.1667, 0.2393], ["C", 0.3333, 0.5, 0.2393], ["C", 0.5, 0.8333, 0.2393], ["C", 0.5, 0.3333, 0.2393], ["C", 0.6667, 0.6667, 0.2393], ["C", 0.8333, 0.0, 0.2393], ["C", 0.6667, 0.1667, 0.2393], ["C", 0.8333, 0.5, 0.2393], ["C", 0.0, 0.8333, 0.2393], ["C", 0.0, 0.3333, 0.2393], ["H", 0.1667, 0.6667, 0.2632], ["H", 0.3333, 0.0, 0.2632], ["H", 0.1667, 0.1667, 0.2632], ["H", 0.3333, 0.5, 0.2632], ["H", 0.5, 0.8333, 0.2632], ["H", 0.5, 0.3333, 0.2632], ["H", 0.6667, 0.6667, 0.2632], ["H", 0.8333, 0.0, 0.2632], ["H", 0.6667, 0.1667, 0.2632], ["H", 0.8333, 0.5, 0.2632], ["H", 0.0, 0.8333, 0.2632], ["H", 0.0, 0.3333, 0.2632], ["Al", 0.4277, 0.2581, 0.8372], ["O", 0.1026, 0.9219, 0.8195], ["O", 0.759, 0.1484, 0.7078], ["Al", 0.3043, 0.1392, 0.9251], ["O", 0.2891, 0.9908, 0.7069], ["O", 0.5509, 0.6206, 0.7625], ["O", 0.5759, 0.2519, 0.8581], ["O", 0.5335, 0.0326, 0.6509], ["O", 0.0248, 0.7869, 0.9006], ["Ga", 0.7276, 0.507, 0.6678], ["O", 0.9224, 0.5123, 0.9104], ["O", 0.669, 0.4558, 0.9143], ["Ga", 0.2217, 0.7339, 0.7864], ["Al", 0.7099, 0.891, 0.8436], ["Ga", 0.211, 0.2294, 0.7328], ["Al", 0.8529, 0.4819, 0.7849], ["O", 0.5104, 0.6333, 0.9132], ["O", 0.8316, 0.682, 0.6485], ["O", 0.7227, 0.0591, 0.8267], ["Al", 0.8135, 0.4956, 0.9421], ["Al", 0.5648, 0.1986, 0.7803], ["Ga", 0.8213, 0.0791, 0.7903], ["Ga", 0.4483, 0.4705, 0.6871], ["O", 0.6714, 0.682, 0.8633], ["O", 0.4063, 0.3024, 0.9038], ["O", 0.498, 0.9927, 0.962], ["Ga", 0.6794, 0.3873, 0.7224], ["O", 0.2424, 0.1873, 0.8427], ["O", 0.1759, 0.845, 0.6483], ["O", 0.8511, 0.6627, 0.9615], ["O", 0.1046, 0.6344, 0.8585], ["O", 0.8963, 0.8471, 0.7575], ["O", 0.0094, 0.5075, 0.6478], ["Al", 0.0918, 0.6595, 0.8984], ["O", 0.2386, 0.9003, 0.767], ["O", 0.8376, 0.1792, 0.6513], ["O", 0.1634, 0.326, 0.6512], ["Ga", 0.5114, 0.4663, 0.9271], ["O", 0.7116, 0.7857, 0.8116], ["Al", 0.8331, 0.8433, 0.6684], ["O", 0.2766, 0.8096, 0.8242], ["O", 0.3101, 0.5743, 0.8562], ["O", 0.9793, 0.009, 0.651], ["O", 0.3133, 0.6521, 0.962], ["O", 0.9193, 0.3359, 0.859], ["O", 0.7027, 0.9348, 0.7626], ["O", 0.8339, 0.4004, 0.7488], ["Al", 0.5741, 0.268, 0.8998], ["O", 0.0251, 0.6204, 0.7977], ["Ga", 0.3707, 0.5812, 0.747], ["Al", 0.352, 0.7153, 0.6871], ["Al", 0.3892, 0.1554, 0.6862], ["O", 0.9297, 0.1886, 0.9142], ["O", 0.3478, 0.2842, 0.7038], ["O", 0.7714, 0.8861, 0.704], ["O", 0.8232, 0.8244, 0.9159], ["O", 0.8876, 0.6835, 0.8464], ["Ga", 0.4866, 0.6397, 0.8734], ["O", 0.5542, 0.3328, 0.7574], ["O", 0.8264, 0.1463, 0.9647], ["O", 0.9927, 0.4909, 0.9636], ["Ga", 0.7331, 0.2333, 0.8419], ["Ga", 0.4306, 0.921, 0.9247], ["O", 0.1183, 0.0641, 0.9195], ["O", 0.1706, 0.6803, 0.6977], ["Al", 0.0311, 0.146, 0.9399], ["O", 0.5713, 0.2242, 0.6973], ["O", 0.6635, 0.8208, 0.9656], ["Al", 0.8702, 0.7813, 0.8804], ["Ga", 0.0088, 0.1999, 0.674], ["Al", 0.3307, 0.7571, 0.8579], ["Al", 0.2306, 0.0291, 0.791], ["O", 0.3345, 0.1759, 0.9627], ["O", 0.8465, 0.4792, 0.6951], ["O", 0.8948, 0.9434, 0.8583], ["O", 0.4903, 0.4958, 0.9646], ["O", 0.9433, 0.225, 0.7635], ["O", 0.4156, 0.1497, 0.8044], ["Ga", 0.3796, 0.9327, 0.7376], ["Al", 0.9281, 0.3503, 0.8999], ["O", 0.1264, 0.4813, 0.9059], ["O", 0.6821, 0.8265, 0.6489], ["O", 0.9948, 0.1217, 0.8094], ["O", 0.4724, 0.8696, 0.7093], ["O", 0.3438, 0.1656, 0.6501], ["Ga", 0.1361, 0.8342, 0.6867], ["Al", 0.9339, 0.9253, 0.7231], ["O", 0.5465, 0.0673, 0.756], ["O", 0.347, 0.6782, 0.6502], ["O", 0.7253, 0.2356, 0.9062], ["O", 0.5236, 0.4947, 0.6496], ["Al", 0.6777, 0.1776, 0.6709], ["O", 0.5272, 0.4469, 0.8229], ["Al", 0.1128, 0.278, 0.7859], ["O", 0.5284, 0.8245, 0.8578], ["Al", 0.726, 0.7829, 0.7722], ["O", 0.1421, 0.8481, 0.9598], ["O", 0.0409, 0.1158, 0.7117], ["O", 0.3833, 0.5819, 0.7052], ["Al", 0.6558, 0.7995, 0.9286], ["O", 0.7314, 0.3047, 0.8027], ["O", 0.7551, 0.5758, 0.791], ["Al", 0.06, 0.0502, 0.8376], ["Ga", 0.1574, 0.4938, 0.9462], ["Ga", 0.5549, 0.4697, 0.7817], ["O", 0.6902, 0.3463, 0.964], ["O", 0.9781, 0.9908, 0.9645], ["Al", 0.0626, 0.739, 0.8312], ["O", 0.0258, 0.3619, 0.7024], ["O", 0.4268, 0.0843, 0.9107], ["O", 0.1891, 0.1485, 0.7706], ["O", 0.6183, 0.9379, 0.916], ["Al", 0.8949, 0.286, 0.7313], ["Al", 0.0005, 0.8622, 0.9376], ["Al", 0.7452, 0.113, 0.9299], ["O", 0.1431, 0.3163, 0.9615], ["Al", 0.7184, 0.6295, 0.8286], ["O", 0.3285, 0.7185, 0.7576], ["Al", 0.0202, 0.5093, 0.6854], ["Ga", 0.1128, 0.4634, 0.8453], ["O", 0.1371, 0.4242, 0.8077], ["Ga", 0.6644, 0.9603, 0.7221], ["O", 0.9679, 0.8292, 0.6955], ["O", 0.6863, 0.3358, 0.6476], ["O", 0.2959, 0.7857, 0.8972], ["O", 0.2418, 0.3914, 0.7552], ["O", 0.6304, 0.5153, 0.7026]]}, "definitions": "The barrier for holes is the channel's valence edge less the insulator's, and that for electrons is the insulator's conduction edge less the channel's. By our own rule, the glass's valence edge passes over one filled level for every 20 anions, which in oxides usually puts it 0.2 to 0.7 eV under the highest, and with nitrogen can put it further. Its conduction edge passes over up to as many empty levels that are spread over fewer than ten atoms.", "run_times": ["r²SCAN and HSE06 on the channel's crystal (8 atoms): 8 s on 16 vCPUs (Intel Xeon).", "melt, quench and vibrations of the glass with PET-MAD, 6 runs (125 atoms): 2,132 to 4,314 s each on 4 vCPUs (AMD EPYC).", "r²SCAN relaxation of the glass in the DFT code, 6 runs (125 atoms): 94 to 353 s each on 16 vCPUs (AMD EPYC, Intel Xeon).", "levels of the glass in the DFT code, once with HSE06 and twice with dielectric-dependent PBE0, 6 runs (125 atoms): 272 to 484 s each on 16 vCPUs (AMD EPYC, Intel Xeon).", "melt and quench of the insulator on the channel with PET-MAD, 10 runs (295 atoms): 726 to 2,389 s each on 16 vCPUs (AMD EPYC, Intel Xeon).", "r²SCAN relaxation of the stack in the DFT code, 10 runs (391 atoms): 190 to 354 s each on 16 vCPUs (Intel Xeon)."]}